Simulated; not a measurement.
{"formula": "La3RhIrPdSn3", "space_group": "P-6", "property": "Mössbauer parameters", "of": {"nucleus": "119Sn"}, "method": {"name": "r²SCAN", "program": "dft", "known_error": "In our tests its isomer shifts missed 27 measured ones by 0.12 mm/s on average, and its splittings were typically a quarter off, and too large for tin(II)."}, "notes": ["The parameters are for atoms at rest. Velocities are for the γ ray of 23.87 keV. The splitting has the sign of eQVzz, for the excited level's tabulated quadrupole moment Q of −132 mb (Stone, IAEA, INDC(NDS)-0833, 2021).", "The isomer shift is against CaSnO₃ or SnO₂, from the density at the nucleus by a straight line that is fitted to the measured shifts of 27 sites. How well it ranks similar crystals hasn't been tested.", "Spin–orbit coupling is left out, which can move the gradients at and beside Ir and Sn. In our tests it moved some heavy elements' by next to nothing, and Bi's in Bi₂Se₃ by over half.", "Where the asymmetry is near 1, the signs and Vzz's axis say little."], "structure": {"cell": {"a": 7.6, "c": 4.21}, "sites": [["La", "3j", 0.0097, 0.4207, 0], ["Rh", "1a", 0, 0, 0], ["Ir", "1d", "1/3", "2/3", 0.5], ["Pd", "1f", "2/3", "1/3", 0.5], ["Sn", "3k", 0.0002, 0.7562, 0.5]], "relaxed_in": "r²SCAN", "starting_structure": "a calculated one from the Open Quantum Materials Database"}, "values": {"sites": {"Sn": {"isomer_shift_mm_per_s": 1.8, "quadrupole_splitting_mm_per_s": -0.89, "Vzz_1e21_V_per_m2": 9.41, "asymmetry": 0.96, "Vzz_axis": "at right angles to c"}}}, "ground_state": {"method": "r²SCAN", "program": "dft", "energy_above_hull_meV_per_atom": 0, "magnetic_order": "none"}, "notes_on_the_results": {"notes": ["By Löwdin's projections, Sn's valence shell holds 1.36 s and 2.82 p electrons, of which the p orbital along the axis of Vzz holds 0.85 electrons, and the two across it 0.98 each on average. These counts move charge from anions to cations, so they compare only between sites with like neighbours, and to about 0.03 electron. In our tests an imbalance of under 0.2 electron followed the gradient poorly. In a few test crystals an s electron was worth about +3.6 mm/s of shift, and a p electron −0.4."]}, "run_times": {"this_property": ["r²SCAN single point with electric field gradients, 2 runs (9 atoms): 22 s (1,125 k-points) and 36 s (2,420 k-points) on 16 vCPUs (AMD EPYC).", "r²SCAN single point (9 atoms, 588 k-points): 51 s on 4 vCPUs (AMD EPYC).", "Together these used 19 vCPU-minutes."]}}